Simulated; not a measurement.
{"formula": "KEuBr3", "space_group": "Cmcm", "property": "band gap", "method": {"name": "HSE06, without phonons or spin–orbit coupling", "program": "our DFT code", "known_error": "In our tests on three rock-salt chalcogenides of divalent europium, HSE06's gap was 1 to 1.5 eV narrower than the measured one, and we have no test on its other compounds."}, "notes": ["With divalent europium this gap depends on the code: VASP's is usually about 0.3 eV narrower than our DFT code's.", "HSE06 with spin–orbit coupling isn't set up here for magnets.", "Coordinates of k are in the reciprocal axes of the conventional cell.", "The remaining notes are on the crystal's structure and ground state.", "r²SCAN can make the volume of a compound of divalent Eu 5% too small.", "r²SCAN puts europium's filled 4f states too high, so the real gap may be much wider than r²SCAN's.", "r²SCAN+rVV10 can choose the wrong magnetic order, or give one to a crystal that really has none."], "caution": "The crystal's structure or ground state is in some doubt; see the notes after the results.", "values": {"band_gap_eV": 3.22, "gap_type": "direct", "valence_top_at": "zone-boundary point k = (0, 1, 0)", "conduction_bottom_at": "zone-boundary point k = (0, 1, 0)", "least_direct_gap_eV": 3.22, "band_gap_with_spin_orbit_eV": null}, "structure": {"cell": {"a": 4.357, "b": 14.102, "c": 10.982}, "sites": [["K", "4c", 0, 0.2504, 0.25], ["Eu", "4a", 0, 0, 0], ["Br", "4c", 0, 0.9198, 0.25], ["Br", "8f", 0, 0.36, 0.562]], "relaxed_in": "r²SCAN+rVV10", "starting_structure": "a calculated one, made by putting other elements into a structure from the Materials Project or the Crystallography Open Database and relaxing it with the learned potential PET-OMat"}, "ground_state": {"method": "r²SCAN+rVV10", "program": "our DFT code", "energy_above_hull_meV_per_atom": 25, "band_gap_eV": 1.05, "magnetic_order": "ferromagnetic", "kind_of_order_is_decided_in_this_method": false}, "notes_on_the_results": {"notes": ["Both edges belong to the majority spin.", "The valence bands are as high at Γ, to within 0.01 eV.", "The remaining notes are on the crystal's structure and ground state.", "Learned potentials relaxed some other structures of this formula and put them higher, and DFT didn't calculate them, so one may still be lower.", "The magnetic order is undecided, since the lowest states are too close to rank with confidence.", "The gap depends on the order: in r²SCAN+rVV10 and on the same k-points, another state, with opposed spins and no net moment, has a gap that is 0.11 eV wider."]}, "run_times": {"this_property": ["Our DFT code, HSE06 single point with band energies (10 atoms, 24 k-points, bands at 3 k-points, spin-polarised): 21 s on 16 vCPUs (AMD EPYC)."]}}